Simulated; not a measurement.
{"formula": "NaSrB12", "space_group": "Fm-3m", "property": "Bader charges", "method": {"name": "r²SCAN, with Bader's analysis of the density", "program": "our DFT code", "known_error": "In our tests on over 100 crystals, our DFT code's and VASP's mean charges of an element differed by 0.01 e in the median, and by about 0.3 e at most, in perchlorates, where our DFT code's match a calculation with all the electrons."}, "notes": ["A Bader charge is not an oxidation state: in a salt it's usually smaller, and in an alloy it also counts how the atoms share the space.", "Our own script averages the atoms' charges, and gives any maximum of the density on a bond between two like atoms of a non-metal or metalloid to those atoms.", "Electrons between the atoms, as in an electride, count as an atom's unless the density has a maximum there."], "values": {"mean_charges_e": {"Na": 0.89, "Sr": 1.55, "B": -0.2}, "mean_basin_volumes_Å3": {"Na": 9.0, "Sr": 16.6, "B": 9.9}}, "structure": {"cell": {"a": 8.336}, "sites": [["Na", "4a", 0, 0, 0], ["Sr", "4b", 0.5, 0.5, 0.5], ["B", "48g", 0.1001, 0.25, 0.25]], "relaxed_in": "r²SCAN", "starting_structure": "a calculated one from the Alexandria database"}, "ground_state": {"method": "r²SCAN", "program": "our DFT code", "energy_above_hull_meV_per_atom": 6, "magnetic_order": "none"}, "notes_on_the_results": {"notes": ["The remaining notes are on the crystal's structure and ground state.", "The ground state's Fermi level lies about 0.9 eV below a gap of about 0.5 eV, with 1 hole between them for every 14 atoms."]}, "run_times": {"this_property": ["Our DFT code, r²SCAN single point with Bader charges (14 atoms, 9×9×9 k-mesh): 11 s on 4 vCPUs (AMD EPYC)."]}}